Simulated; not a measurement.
{"formula": "NaTlWCl6", "space_group": "P-31c", "property": "effective masses", "method": {"name": "r²SCAN+U+rVV10 without spin–orbit coupling or phonons, as the bare bands' conductivity masses, averaged over each edge's carriers at 300 K", "program": "The DFT code and BoltzTraP2 26.3.1"}, "notes": ["A carrier's mass is the harmonic mean over directions.", "The distance to the next band is the least at one k-point, among the states within 0.1 eV of the edge.", "Spin–orbit coupling on its heavy atoms can change the masses markedly.", "The moments are held in their order, which a real crystal may have lost at 300 K. Another order, even of nearly the same energy, can halve or double a heavy mass.", "Values are capped at 50 mₑ. A heavier mass is only rough, and the interpolation's noise can make it far too light.", "These masses can depend strongly on the U, and with the same U two codes differed by a quarter in one of our tests. Real carriers in such a crystal may hop as small polarons, which are left out.", "The remaining notes are on the crystal's structure and ground state.", "The magnetic orders were compared without spin–orbit coupling, which is strong on W, and can change which is lowest.", "r²SCAN+U+rVV10 can choose the wrong magnetic order, or give one to a crystal that really has none."], "caution": "Some of these results are doubtful; see the notes after them.", "structure": {"cell": {"a": 6.833, "c": 13}, "sites": [["Na", "2c", "1/3", "2/3", 0.25], ["Tl", "2b", 0, 0, 0], ["W", "2d", "2/3", "1/3", 0.25], ["Cl", "12i", 0.0406, 0.3878, 0.6427]], "relaxed_in": "r²SCAN+U+rVV10 (U = 3 eV on W)", "starting_structure": "a calculated one from the Alexandria database"}, "values": {"electron_mass_mₑ": 8.8, "electron_masses_by_direction_mₑ": {"in the ab plane": 5.9, "along c": "over 50"}, "electron_density_of_states_mass_mₑ": 5.4, "effective_density_of_conduction_states_at_300_K_per_cm3": 3.2e+20, "conduction_bottom_at": "Γ", "distance_to_the_next_conduction_band_of_its_spin_eV": 0.94, "hole_mass_mₑ": 4.3, "hole_masses_by_direction_mₑ": {"in the ab plane": 3.7, "along c": 6.7}, "hole_density_of_states_mass_mₑ": 4.4, "effective_density_of_valence_states_at_300_K_per_cm3": 2.3e+20, "valence_top_at": "K", "distance_to_the_next_valence_band_of_its_spin_eV": 0.1}, "ground_state": {"method": "r²SCAN+U+rVV10", "program": "dft", "energy_above_hull_meV_per_atom": 61, "magnetic_order": "antiferromagnetic"}, "notes_on_the_results": {"notes": ["Electrons, whose edge lies at Γ: 5.92 mₑ in the ab plane and 620 along c, with a harmonic mean of 8.84. Their density-of-states mass, with all bands and valleys, is 5.44 mₑ. At the edge's own wavevector, the next band of its spin lies 0.96 eV higher. Among the states within 0.1 eV of the edge, that vertical distance falls to about 0.94 eV.", "The remaining notes are on the crystal's structure and ground state.", "The gap in r²SCAN+U+rVV10 may be too narrow, but a U on Mo or W can also open a gap in a crystal that is really a metal."], "on_the_method": {"known_error": "We have no test on magnets or on bands as narrow as its electrons' and holes', whose masses depend strongly on the functional and the U, and whose real carriers often hop as small polarons."}}, "run_times": {"this_property": ["r²SCAN+U+rVV10 single point with band energies, 4 runs (18 atoms, 75 k-points, spin-polarised): from 28 s (bands at 24 k-points) to 4.1 min (bands at 320 k-points) on 16 vCPUs (Intel Xeon), summing to 8.8 min.", "BoltzTraP2, band interpolation and Boltzmann transport (18 atoms, 8 bands, 75 irreducible k-points): 4 s on 4 vCPUs (AMD EPYC).", "Together these used 2.3 vCPU-hours."]}}